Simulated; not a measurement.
{"material": "P6₃/mmc MnSb(10-10) on Pm-3m YMg(100)", "family": "joints between two conductors", "design": {"substrate": "YMg", "film": "MnSb", "fit": 1}, "method": "One abrupt interface between two stoichiometric slabs in vacuum, at 0 K, with the film strained to the substrate. Indices are on the axes of each space group's standard setting. Each crystal was relaxed beforehand in r²SCAN+rVV10 in VASP. The learned potential PET-MAD ranked its faces and endings, and with D3 chose the arrangement, and but for magnetic metals and some other magnets set the film's thinning and inner displacements and each slab's far face, which DFT holds as they are. r²SCAN+rVV10 in our DFT code (PAW, 480 eV, dipole correction) relaxed up to 6 Å on each side of the interface, and the same atoms of each slab alone, for up to three pairs of endings. The values are those of the pair with the highest work of separation less the cost of its two cuts, which is the potential's less what the bare slabs gain in DFT.", "check_against_measurements": {"summary": "The works were compared with published values for 30 pairs. The 6 pairs of solid elements, whose values rest on estimated surface energies, were 0.27 J/m² off (root mean square), but the 24 of a metal on a carbide, nitride or boride, mostly measured as liquid drops and then raised by 28% (the median by which the solid metals' calculated surface energies exceed their liquids' measured surface tensions), were 1.3 J/m² too high on average, and their differences hardly beat predicting none (1.15 against 1.26 J/m²). The work functions of 41 faces, nearly all of elements, were 0.31 eV off, and 0.11 eV too low on average. Works between other compounds, and the distance, are unchecked. About a fifth of the library was added after this comparison: most of its magnets, ordered alloys and semimetals, every crystal of over 24 atoms, and those with Pr, Nd or a noble gas.", "properties": {"work of separation": {"bar": "missed, with an error in a change of 1.18 J/m², against a bar of 0.45 and 1.44 for predicting no change", "least_change_taken_as_resolved": "1.45 J/m²"}, "contact potential": {"bar": "missed, with an error in a change of 0.41 eV, against a bar of 0.30 and 0.82 for predicting no change", "least_change_taken_as_resolved": "0.45 eV"}}}, "warnings": ["r²SCAN often makes a magnetic metal's moments too large, as it may MnSb's.", "Nothing tests how far the two crystals would react in time, or whether this interface could be grown. Other faces, endings or oxygen contents can give very different values."], "caution": "Some of these results are doubtful; see the notes after them.", "substrate": {"formula": "YMg", "space_group": "Pm-3m", "lattice_lengths_A": [3.802, 3.802, 3.802], "face": "(100)", "cells_in_the_ending": 1, "outer_planes_before_relaxing": "Y, Mg at 1.9 Å", "on_the_relaxed_bare_face": "each element's outermost atom lies at a depth of 0.0 Å for Y and 1.8 Å for Mg", "bare_work_function_eV": 3.03}, "film": {"formula": "MnSb", "space_group": "P6_3/mmc", "lattice_lengths_A": [4.125, 4.125, 5.763], "face": "(10-10)", "cells_in_the_ending": 1, "outer_planes_before_relaxing": "Sb, Mn₂ at 1.2 Å, Sb at 2.4 Å", "on_the_relaxed_bare_face": "each element's outermost atom lies at a depth of 0.0 Å for Sb and 1.2 Å for Mn", "note": "The lattice lengths are the unstrained crystal's, and the bare levels the strained film's.", "bare_work_function_eV": 4.68}, "fit": "6 cells of MnSb(10-10) on 10 of YMg(100), with [1-210] along [012], in 144.6 Å² and 176 atoms; the film is strained by +3.1% and −1.7% in the plane and −0.8% along its normal", "values": {"work_of_separation_J_per_m2": 2.3, "shortest_distance_across_A": 2.88, "contact_potential_eV": 1.65}, "standard_errors": {}, "definitions": {"work_of_separation_J_per_m2": "The energy to part the interface into two relaxed slabs, with the film still strained.", "shortest_distance_across_A": "The shortest distance between an atom of the substrate and one of the film.", "contact_potential_eV": "The film's work function less the substrate's, on the bare faces that join."}, "search": ["the learned potential PET-MAD, with D3's dispersion, relaxed 32 placings of 2 pairs of endings, and has a work of separation of 2.93 J/m² for this one", "YMg ends, before relaxing and in one cell of its face, in Y, Mg at 1.9 Å", "MnSb ends, before relaxing and in one cell of its face, in Sb, Mn₂ at 1.2 Å, Sb at 2.4 Å", "the potential has no spin, and was given V in place of Mn", "in the search, magnetic MnSb kept its bulk's structure throughout"], "other_endings": ["in the same DFT with YMg ending in Mg, Y at 1.9 Å, which ranks 0.83 J/m² behind: contact potential +1.09 eV and work of separation 1.47 J/m², with a bare work function of 3.58 eV for YMg and Sb–Mg nearest across (its joined cell's furthest atom, of Y, moved 2.21 Å; less sure, for a rearranged joined cell and an unsettled relaxation)"], "bonding": "shortest distance across 2.88 Å (Sb–Y, the film's atom first); contacts within 1.17 times their covalent radii and 0.7 Å of both atoms' shortest: Sb–Y 17.3 per nm² at 2.88–3.41 Å, Mn–Y 17.3 per nm² at 3.09–3.62 Å", "magnetism": ["bulk MnSb is ferromagnetic, with 3.8 µB on Mn and 3.7 µB for each formula unit, which came lowest from 6 collinear starts in VASP's r²SCAN before it was relaxed, by 80 meV for each magnetic atom; longer and non-collinear orders weren't tried, and the real crystal's may differ", "in our DFT code's spheres, which differ from VASP's, its magnetic atoms nearest the interface have 3.5 to 4.1 µB on Mn, against 3.9 µB on Mn at the bare face; inside the slab they have 3.8 µB on Mn", "with spins started as in the bulk, the joined cell has 174.8 µB, and its parts 178.5"], "moments_of_the_structures_atoms_bohr_magnetons": [0.0, 0.11, -0.0, -0.04, -0.01, -0.07, -0.0, 0.02, 0.0, 0.12, -0.0, -0.03, -0.01, -0.11, -0.01, 0.0, 0.0, 0.12, -0.0, -0.05, -0.01, -0.08, -0.01, -0.03, 0.0, 0.11, -0.0, -0.09, -0.01, -0.1, -0.02, -0.1, 0.0, 0.11, -0.0, -0.08, -0.01, -0.11, 0.0, -0.11, 0.0, 0.12, -0.0, -0.05, -0.01, -0.1, -0.02, -0.16, 0.0, 0.11, -0.0, -0.07, -0.01, -0.1, -0.03, -0.18, 0.0, 0.1, -0.0, -0.08, -0.01, -0.13, -0.0, -0.1, 0.0, 0.11, -0.0, -0.06, -0.01, -0.14, -0.0, -0.14, 0.0, 0.11, 0.0, -0.07, -0.02, -0.11, -0.01, -0.11, -0.25, 4.0, 4.0, -0.17, -0.17, 3.8, 3.8, -0.16, -0.17, 3.8, 3.77, -0.14, -0.18, 3.7, 3.89, -0.05, -0.25, 4.0, 3.99, -0.17, -0.17, 3.79, 3.8, -0.17, -0.17, 3.8, 3.87, -0.16, -0.15, 4.07, 3.95, -0.06, -0.24, 3.99, 4.0, -0.17, -0.17, 3.8, 3.8, -0.17, -0.17, 3.84, 3.81, -0.16, -0.14, 3.84, 3.86, -0.07, -0.25, 4.0, 4.0, -0.17, -0.17, 3.8, 3.8, -0.17, -0.17, 3.76, 3.77, -0.16, -0.16, 3.72, 3.49, -0.07, -0.25, 4.0, 3.99, -0.17, -0.17, 3.8, 3.8, -0.18, -0.17, 3.78, 3.85, -0.16, -0.14, 3.76, 3.86, -0.07, -0.25, 3.99, 4.0, -0.17, -0.17, 3.79, 3.79, -0.16, -0.16, 3.89, 3.79, -0.15, -0.13, 3.95, 4.03, -0.04], "structure": {"cell_A": [[3.802, 7.605, 0.0], [-15.21, 7.605, 0.0], [0.0, 0.0, 43.2]], "symbols": "Mg Y Mg Y Mg Y Mg Y Mg Y Mg Y Mg Y Mg Y Mg Y Mg Y Mg Y Mg Y Mg Y Mg Y Mg Y Mg Y Mg Y Mg Y Mg Y Mg Y Mg Y Mg Y Mg Y Mg Y Mg Y Mg Y Mg Y Mg Y Mg Y Mg Y Mg Y Mg Y Mg Y Mg Y Mg Y Mg Y Mg Y Mg Y Mg Y Mg Y Sb Mn Mn Sb Sb Mn Mn Sb Sb Mn Mn Sb Sb Mn Mn Sb Sb Mn Mn Sb Sb Mn Mn Sb Sb Mn Mn Sb Sb Mn Mn Sb Sb Mn Mn Sb Sb Mn Mn Sb Sb Mn Mn Sb Sb Mn Mn Sb Sb Mn Mn Sb Sb Mn Mn Sb Sb Mn Mn Sb Sb Mn Mn Sb Sb Mn Mn Sb Sb Mn Mn Sb Sb Mn Mn Sb Sb Mn Mn Sb Sb Mn Mn Sb Sb Mn Mn Sb Sb Mn Mn Sb Sb Mn Mn Sb", "substrate_atoms": 80, "positions_from_the_learned_potential_A": [[-9.51, 9.51, 7.53], [-11.41, 7.6, 9.47], [-9.5, 9.51, 11.38], [-11.41, 7.6, 13.25], [-9.51, 9.51, 15.16], [-11.43, 7.62, 16.87], [-9.41, 9.22, 18.73], [-11.66, 7.35, 20.65], [-9.51, 13.31, 7.53], [-11.41, 11.41, 9.47], [-9.5, 13.31, 11.38], [-11.41, 11.41, 13.25], [-9.51, 13.31, 15.16], [-11.41, 11.38, 16.99], [-9.58, 13.45, 18.63], [-10.47, 11.33, 20.66], [-5.7, 5.7, 7.53], [-3.8, 11.41, 9.47], [-5.7, 5.7, 11.38], [-7.6, 3.8, 13.25], [-5.7, 5.7, 15.16], [-7.58, 3.81, 17.12], [-5.28, 5.79, 18.65], [-7.27, 4.89, 20.66], [-5.7, 9.51, 7.53], [-7.61, 7.6, 9.47], [-5.7, 9.51, 11.38], [-7.6, 7.6, 13.25], [-5.7, 9.51, 15.16], [-7.49, 7.53, 17.03], [-5.99, 9.73, 19.01], [-8.34, 8.21, 21.72], [-9.51, 5.7, 7.53], [-7.61, 11.41, 9.47], [-9.5, 5.7, 11.38], [-7.6, 11.41, 13.25], [-9.51, 5.7, 15.16], [-7.69, 11.42, 17.01], [-9.64, 5.79, 18.77], [-6.68, 11.63, 21.74], [-1.9, 5.7, 7.53], [-3.8, 3.8, 9.47], [-1.9, 5.7, 11.38], [-3.8, 3.8, 13.25], [-1.9, 5.7, 15.16], [-3.8, 3.63, 16.92], [-2.29, 5.55, 18.7], [-3.65, 4.86, 21.66], [-1.9, 9.51, 7.53], [-3.8, 7.6, 9.47], [-1.9, 9.51, 11.38], [-3.8, 7.6, 13.25], [-1.9, 9.51, 15.16], [-3.67, 7.89, 17.13], [-1.56, 9.86, 19.31], [-3.95, 8.14, 20.81], [-13.31, 9.51, 7.53], [3.8, 7.6, 9.47], [-13.31, 9.51, 11.38], [0.0, 0.0, 13.25], [-13.31, 9.51, 15.16], [-0.16, 0.08, 17.14], [-13.25, 9.45, 18.86], [-11.51, 14.66, 21.63], [1.9, 5.7, 7.53], [-0.0, 3.8, 9.47], [1.9, 5.7, 11.38], [0.0, 3.8, 13.25], [1.9, 5.7, 15.16], [-0.04, 3.79, 17.14], [2.07, 5.42, 19.13], [-13.61, 10.54, 21.83], [-1.9, 1.9, 7.53], [-0.0, 7.6, 9.47], [-1.9, 1.9, 11.38], [0.0, 7.6, 13.25], [-1.9, 1.9, 15.16], [0.02, 7.57, 17.22], [-2.01, 1.92, 19.51], [-0.53, 6.64, 20.79], [-2.44, 7.39, 35.67], [-2.76, 9.93, 34.49], [-0.23, 8.66, 34.49], [-1.81, 2.32, 33.31], [-1.49, 9.29, 32.13], [-5.61, 4.22, 30.95], [-3.08, 2.96, 30.95], [1.04, 8.03, 29.77], [-2.44, 7.39, 28.59], [-2.76, 9.93, 27.4], [-0.23, 8.66, 27.4], [-1.81, 2.32, 26.22], [-1.49, 9.29, 25.04], [-3.71, 8.03, 23.86], [-1.18, 6.76, 23.86], [1.04, 8.03, 22.68], [-12.58, 12.46, 35.67], [2.31, 7.39, 34.49], [-10.37, 13.73, 34.49], [-11.95, 7.39, 33.31], [-11.63, 14.36, 32.13], [-0.54, 1.69, 30.95], [-13.22, 8.03, 30.95], [-9.1, 13.1, 29.77], [-12.58, 12.46, 28.59], [2.31, 7.39, 27.4], [-10.37, 13.73, 27.4], [-11.95, 7.39, 26.22], [-11.63, 14.36, 25.04], [1.36, 5.49, 23.86], [-11.32, 11.83, 23.86], [-9.1, 13.1, 22.68], [-7.51, 9.93, 35.67], [-7.83, 12.46, 34.49], [-5.3, 11.19, 34.49], [-6.88, 4.86, 33.31], [-6.56, 11.83, 32.13], [-10.68, 6.76, 30.95], [-8.15, 5.49, 30.95], [-4.03, 10.56, 29.77], [-7.51, 9.93, 28.59], [-7.83, 12.46, 27.4], [-5.3, 11.19, 27.4], [-6.88, 4.86, 26.22], [-6.56, 11.83, 25.04], [-8.78, 10.56, 23.86], [-6.25, 9.29, 23.86], [-4.03, 10.56, 22.68], [-4.34, 3.59, 35.67], [-4.66, 6.12, 34.49], [-2.13, 4.86, 34.49], [0.09, 6.12, 33.31], [-3.39, 5.49, 32.13], [-3.71, 8.03, 30.95], [-1.18, 6.76, 30.95], [-0.86, 4.22, 29.77], [-4.34, 3.59, 28.59], [-4.66, 6.12, 27.4], [-2.13, 4.86, 27.4], [0.09, 6.12, 26.22], [-3.39, 5.49, 25.04], [-5.61, 4.22, 23.86], [-3.08, 2.96, 23.86], [-0.86, 4.22, 22.68], [-14.48, 8.66, 35.67], [0.41, 3.59, 34.49], [-12.27, 9.93, 34.49], [-10.05, 11.19, 33.31], [-13.53, 10.56, 32.13], [1.36, 5.49, 30.95], [-11.32, 11.83, 30.95], [-11.0, 9.29, 29.77], [-14.48, 8.66, 28.59], [0.41, 3.59, 27.4], [-12.27, 9.93, 27.4], [-10.05, 11.19, 26.22], [-13.53, 10.56, 25.04], [-0.54, 1.69, 23.86], [-13.22, 8.03, 23.86], [-11.0, 9.29, 22.68], [-9.41, 6.12, 35.67], [-9.73, 8.66, 34.49], [-7.2, 7.39, 34.49], [-4.98, 8.66, 33.31], [-8.46, 8.03, 32.13], [-8.78, 10.56, 30.95], [-6.25, 9.29, 30.95], [-5.93, 6.76, 29.77], [-9.41, 6.12, 28.59], [-9.73, 8.66, 27.4], [-7.2, 7.39, 27.4], [-4.98, 8.66, 26.22], [-8.46, 8.03, 25.04], [-10.68, 6.76, 23.86], [-8.15, 5.49, 23.86], [-5.93, 6.76, 22.68]], "relaxed_positions_A": [[-9.51, 9.51, 7.53], [-11.41, 7.6, 9.47], [-9.5, 9.51, 11.38], [-11.41, 7.6, 13.25], [-9.51, 9.51, 15.16], [-11.43, 7.65, 16.93], [-9.34, 9.3, 18.79], [-11.77, 7.57, 20.68], [-9.51, 13.31, 7.53], [-11.41, 11.41, 9.47], [-9.5, 13.31, 11.38], [-11.41, 11.41, 13.25], [-9.51, 13.31, 15.16], [-11.39, 11.35, 16.99], [-9.52, 13.38, 18.7], [-10.68, 11.3, 20.68], [-5.7, 5.7, 7.53], [-3.8, 11.41, 9.47], [-5.7, 5.7, 11.38], [-7.6, 3.8, 13.25], [-5.7, 5.7, 15.16], [-7.61, 3.8, 17.1], [-5.41, 5.93, 18.82], [-7.37, 4.45, 20.6], [-5.7, 9.51, 7.53], [-7.61, 7.6, 9.47], [-5.7, 9.51, 11.38], [-7.6, 7.6, 13.25], [-5.7, 9.51, 15.16], [-7.51, 7.54, 16.99], [-5.85, 9.52, 19.06], [-8.43, 8.1, 21.71], [-9.51, 5.7, 7.53], [-7.61, 11.41, 9.47], [-9.5, 5.7, 11.38], [-7.6, 11.41, 13.25], [-9.51, 5.7, 15.16], [-7.6, 11.43, 17.11], [-9.6, 5.89, 18.92], [-6.85, 11.62, 21.64], [-1.9, 5.7, 7.53], [-3.8, 3.8, 9.47], [-1.9, 5.7, 11.38], [-3.8, 3.8, 13.25], [-1.9, 5.7, 15.16], [-3.84, 3.7, 16.98], [-2.23, 5.58, 18.8], [-3.91, 4.04, 21.28], [-1.9, 9.51, 7.53], [-3.8, 7.6, 9.47], [-1.9, 9.51, 11.38], [-3.8, 7.6, 13.25], [-1.9, 9.51, 15.16], [-3.69, 7.8, 17.05], [-1.69, 9.6, 19.06], [-3.69, 8.0, 20.94], [-13.31, 9.51, 7.53], [3.8, 7.6, 9.47], [-13.31, 9.51, 11.38], [0.0, 0.0, 13.25], [-13.31, 9.51, 15.16], [-0.09, 0.02, 17.14], [-13.41, 9.54, 18.87], [-11.78, 14.81, 21.57], [1.9, 5.7, 7.53], [-0.0, 3.8, 9.47], [1.9, 5.7, 11.38], [0.0, 3.8, 13.25], [1.9, 5.7, 15.16], [-0.09, 3.8, 17.07], [2.03, 5.45, 19.05], [-13.88, 10.74, 21.83], [-1.9, 1.9, 7.53], [-0.0, 7.6, 9.47], [-1.9, 1.9, 11.38], [0.0, 7.6, 13.25], [-1.9, 1.9, 15.16], [0.03, 7.54, 17.13], [-1.96, 1.85, 19.27], [-0.31, 6.74, 20.8], [-2.63, 7.5, 35.69], [-2.95, 10.03, 34.51], [-0.41, 8.76, 34.51], [-2.0, 2.43, 33.33], [-1.68, 9.4, 32.15], [-5.8, 4.33, 30.97], [-3.27, 3.06, 30.97], [0.85, 8.13, 29.79], [-2.63, 7.5, 28.61], [-2.95, 10.04, 27.43], [-0.41, 8.76, 27.45], [-1.96, 2.43, 26.39], [-1.65, 9.39, 25.1], [-3.93, 8.0, 24.09], [-1.42, 7.0, 23.84], [0.88, 8.68, 22.57], [-12.77, 12.57, 35.69], [2.12, 7.5, 34.51], [-10.55, 13.83, 34.51], [-12.14, 7.5, 33.33], [-11.82, 14.47, 32.15], [-0.73, 1.79, 30.97], [-13.41, 8.13, 30.97], [-9.29, 13.2, 29.79], [-12.77, 12.57, 28.61], [2.12, 7.48, 27.41], [-10.56, 13.84, 27.38], [-12.15, 7.49, 26.22], [-11.85, 14.57, 24.97], [1.1, 5.79, 23.71], [-11.54, 12.05, 23.84], [-9.31, 13.23, 22.6], [-7.7, 10.03, 35.69], [-8.02, 12.57, 34.51], [-5.48, 11.3, 34.51], [-7.07, 4.96, 33.33], [-6.75, 11.93, 32.15], [-10.87, 6.86, 30.97], [-8.34, 5.6, 30.97], [-4.22, 10.67, 29.79], [-7.7, 10.03, 28.61], [-8.02, 12.57, 27.4], [-5.49, 11.3, 27.4], [-7.09, 4.97, 26.26], [-6.76, 11.87, 25.0], [-8.94, 10.65, 23.85], [-6.42, 9.28, 23.93], [-4.16, 10.37, 22.87], [-4.53, 3.69, 35.69], [-4.85, 6.23, 34.51], [-2.32, 4.96, 34.51], [-0.1, 6.23, 33.33], [-3.58, 5.6, 32.15], [-3.9, 8.13, 30.97], [-1.36, 6.86, 30.97], [-1.05, 4.33, 29.79], [-4.53, 3.69, 28.61], [-4.87, 6.21, 27.46], [-2.3, 4.98, 27.45], [-0.09, 6.25, 26.23], [-3.61, 5.58, 25.13], [-5.77, 4.2, 23.94], [-3.23, 3.16, 24.17], [-1.26, 4.48, 22.7], [-14.67, 8.76, 35.69], [0.22, 3.69, 34.51], [-12.46, 10.03, 34.51], [-10.24, 11.3, 33.33], [-13.72, 10.67, 32.15], [1.17, 5.6, 30.97], [-11.5, 11.93, 30.97], [-11.19, 9.4, 29.79], [-14.67, 8.76, 28.61], [0.25, 3.73, 27.43], [-12.45, 10.03, 27.38], [-10.23, 11.32, 26.22], [-13.74, 10.77, 25.03], [-0.73, 1.95, 23.96], [-13.43, 8.17, 23.83], [-11.16, 9.41, 22.91], [-9.6, 6.23, 35.69], [-9.92, 8.76, 34.51], [-7.39, 7.5, 34.51], [-5.17, 8.76, 33.33], [-8.65, 8.13, 32.15], [-8.97, 10.67, 30.97], [-6.43, 9.4, 30.97], [-6.12, 6.86, 29.79], [-9.6, 6.23, 28.61], [-9.92, 8.76, 27.36], [-7.41, 7.48, 27.43], [-5.2, 8.74, 26.37], [-8.6, 8.03, 24.97], [-10.85, 6.78, 23.84], [-8.3, 5.45, 23.76], [-5.86, 6.48, 22.44]], "largest_force_eV_per_A": 0.112}, "notes_on_the_results": {"warnings": ["The joined cell has rearranged, moving an atom of Y in YMg by 1.8 Å, and another search could end elsewhere.", "The crystals have begun to react or mix, and the values include that. These atoms have lost at least half of their shortest bonds to their own crystal, and are bonded to the other: 2 Y of YMg (from Mg to Sb).", "Relaxation hadn't settled in the joined cell (0.11 eV/Å)."]}, "run_times": ["structure search with the learned potential PET-MAD and D3 (176 atoms): 237 s on 16 vCPUs (AMD EPYC).", "r²SCAN+rVV10 relaxation of a slab in our DFT code, 6 runs (176 atoms): 3,662 to 6,043 s each on 60 vCPUs (AMD EPYC, Intel Xeon).", "r²SCAN+rVV10 single point of a slab in our DFT code, 2 runs (176 atoms): 1,696 to 2,741 s each on 60 vCPUs (AMD EPYC, Intel Xeon).", "r²SCAN+rVV10 relaxation of a slab in our DFT code, 3 runs (80 to 96 atoms): 154 to 551 s each on 16 vCPUs (Intel Xeon).", "r²SCAN+rVV10 single point of a slab in our DFT code, 3 runs (80 to 96 atoms): 93 to 140 s each on 16 vCPUs (AMD EPYC, Intel Xeon).", "r²SCAN+rVV10 relaxation of a slab in our DFT code, with no result as it stopped with an error, 12 runs: 1,081 to 6,870 s each on 16 vCPUs (AMD EPYC, Intel Xeon)."]}